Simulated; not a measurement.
{"formula": "IrGe", "space_group": "Pnma", "property": "surface energy and work function", "of": {"face": "(0 1 1)", "termination": "Ge, with Ir at 0.89 Å beneath it as cut"}, "method": {"name": "r²SCAN on a slab", "program": "dft", "known_error": "In our r²SCAN tests, work functions were 0.2 eV too low on average and up to 0.7 (37 faces of 16 crystals), and five elements' mean surface energies within 21% of measurement; compounds' are untested."}, "notes": ["The surface stress is rough: in our test on one face of a metal, it went from 0.8 to 1.9 N/m with the mesh and the thickness.", "The cut breaks 19.8 Ir–Ge (2.48 to 2.60 Å) and 5.0 Ir–Ir (3.18 Å) bonds per nm², for the two new faces together.", "The slab is bare and stoichiometric. A learned potential (PET-OMat) chose its cut and starting positions, from which r²SCAN relaxed it. A reconstruction may have been missed, and no other thickness was tried.", "The values leave out spin–orbit coupling."], "caution": "The crystal's structure or ground state is in some doubt; see the notes after the results.", "values": {"surface_energy_J_per_m2": 1.43, "work_function_eV": 4.74, "tensile_surface_stress_averaged_over_directions_N_per_m": 0.4, "outer_atoms_move_out_from_slab_middle_A": {"Ge": -0.24}}, "structure": {"cell": {"a": 5.573, "b": 3.562, "c": 6.294}, "sites": [["Ir", "4c", 0.0014, 0.25, 0.2093], ["Ge", "4c", 0.193, 0.25, 0.5772]], "relaxed_in": "r²SCAN", "starting_structure": "a measured one from the Crystallography Open Database", "slab": {"atoms": 32, "thickness_A": 12.4, "surface_cell": {"a": 5.57, "b": 7.23, "gamma": 90.0}}}, "ground_state": {"method": "r²SCAN", "program": "dft", "energy_above_hull_meV_per_atom": 0, "magnetic_order": "none"}, "notes_on_the_results": {"notes": ["The remaining notes are on the crystal's structure and ground state.", "Learned potentials relaxed some other structures of this formula and put them higher, and DFT didn't calculate them, so one may still be lower."]}, "run_times": {"this_property": ["The learned potential PET-OMat, screening and relaxations of candidate slabs, 3 runs (at most 112 atoms): from 34 s (1 face) to 2.9 min (13 faces) on 16 vCPUs (AMD EPYC), summing to 4.1 min.", "r²SCAN relaxation in a fixed cell, 3 runs (cell with vacuum): from 1.7 min (24 atoms, 55 k-points, 6 steps) to 3.6 min (24 atoms, 77 k-points, 6 steps) on 16 vCPUs, summing to 7.9 min.", "r²SCAN single point, 6 runs: from 9 s (8 atoms, 1,760 k-points) to 43 s (32 atoms, 80 k-points, cell with vacuum) on 16 vCPUs (AMD EPYC), summing to 2.5 min.", "Together these used 3.9 vCPU-hours.", "These runs were for 3 cuts of its faces together."]}}